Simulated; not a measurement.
{"formula": "Ba6SeS5", "space_group": "C2/m", "property": "lattice thermal conductivity", "of": {"temperature_K": 600}, "method": {"name": "the phonons' Boltzmann equation with three-phonon, four-phonon and isotope scattering, and wave-like tunnelling between branches, on forces from r²SCAN+rVV10", "program": "The DFT code, phono3py 4.13 and FourPhonon 1.3, with our own scripts for the force constants", "known_error": "In our test of r²SCAN near 300 K on 7 crystals with such strongly damped phonons, it was typically a factor of 1.4 from the measured value, and mostly too low."}, "notes": ["Se and S are ordered here on sites with like surroundings, over which a real sample may mix them at random. The conductivity is the ordered model's. Scattering by disorder is left out, so the disordered alloy's may be several times lower, above all where it mixes unlike masses.", "The conductivity is a mean over directions, for the perfect lattice as it is at 0 K, whether or not that survives to this temperature.", "The force constants were fitted to the forces in 118 randomly displaced supercells, with Born charges found by perturbation theory with r²SCAN.", "The strongest bonds set the cubic forces' share, which says little of a loosely held atom.", "The carriers' medians are weighted by the heat that each mode carries, and that of the free path needn't be the product of the other two. These medians follow whichever modes still carry the heat, so more scattering can raise them.", "Branches are counted from the lowest at each wavevector.", "The phonons' mesh has 810 wavevectors, and a listed mode's share of the heat is that of all its equivalent wavevectors together. The modes nearest Γ also stand for the longer waves that the mesh misses, so their shares, and those of the lowest frequencies, depend on the mesh.", "Tunnelling between branches is in the conductivity, and is left out of the shares of the heat and of the medians.", "This cell is nearly made up of copies of a smaller one, whose branches it folds together, so tunnelling's share isn't settled. In our test, on structures that a learned potential relaxed and with its forces, practically pure MgO, Si and AlN in cells of 16 to 64 atoms got 11 to 25% less conductivity than in their own cells, and up to 22% of it counted as tunnelling, against under 1%.", "An element's sites are numbered in the order in which the structure lists them.", "Wavevectors q are in the reciprocal axes of the conventional cell. After ≡ comes the shortest equivalent one.", "The remaining notes are on the crystal's structure and ground state.", "The gap in r²SCAN+rVV10 is typically 20 to 30% too narrow, by our tests."], "caution": "Some of these results are doubtful; see the notes after them.", "structure": {"cell": {"a": 7.873, "b": 13.637, "c": 7.872, "beta": 109.48}, "sites": [["Ba", "4i", 0.2542, 0, 0.7465], ["Ba", "8j", 0.2465, 0.3306, 0.7478], ["Se", "2a", 0, 0, 0], ["S", "2d", 0, 0.5, 0.5], ["S", "4g", 0, 0.3332, 0], ["S", "4h", 0, 0.1658, 0.5]], "relaxed_in": "r²SCAN+rVV10", "starting_structure": "a calculated one from the Alexandria database"}, "values": {"conductivity_W_per_m_K": 2.6, "conductivity_by_axis_W_per_m_K": {"a": 2.6, "b": 2.5, "c": 2.7}, "principal_conductivities_W_per_m_K": [2.5, 2.5, 2.7], "isotopically_pure_conductivity_W_per_m_K": 2.6, "conductivity_in_100_nm_grains_W_per_m_K": 1.7, "conductivity_by_axis_within_one_100_nm_grain_W_per_m_K": {"a": 1.7, "b": 1.6, "c": 1.7}, "frequency_below_which_heat_is_carried_in_100_nm_grains_cm-1": {"50%": 49, "90%": 96}, "percent_of_heat_by_the_lowest_three_branches_in_100_nm_grains": 68, "lattice_thermal_diffusivity_mm2_per_s": 2.1, "isochoric_heat_capacity_MJ_per_m3_K": 1.24, "heat_carriers": {"median_free_path_nm": 39, "median_speed_km_per_s": 2.0, "median_lifetime_ps": 17, "percent_of_heat_capacity_that_carries_half_the_heat": 0.85}, "frequency_below_which_heat_is_carried_cm-1": {"50%": 34, "90%": 80}, "percent_of_heat_by_frequency_cm-1": {"0 to 20": 27, "20 to 40": 29, "40 to 60": 21, "60 to 80": 13, "80 to 100": 5, "100 to 120": 4, "over 120": 2}, "percent_of_heat_by_branch": {"1": 40, "2": 18, "3": 22, "4": 3, "5": 2, "6": 2, "7 to 36": 14}, "modes_that_carry_the_most_heat": [{"branch": 3, "at": "q = (0, 0, 1/9)", "equivalent_wavevectors": 2, "frequency_cm-1": 20, "speed_km_per_s": 3.9, "lifetime_ps": 130, "percent_of_heat": 4.0}, {"branch": 3, "at": "q = (1/9, 0, 0)", "equivalent_wavevectors": 2, "frequency_cm-1": 20, "speed_km_per_s": 3.9, "lifetime_ps": 120, "percent_of_heat": 3.6}, {"branch": 1, "at": "q = (0, 1/5, 1/9)", "equivalent_wavevectors": 4, "frequency_cm-1": 14, "speed_km_per_s": 2.1, "lifetime_ps": 170, "percent_of_heat": 2.5}, {"branch": 1, "at": "q = (0, 1/5, 0)", "equivalent_wavevectors": 2, "frequency_cm-1": 10, "speed_km_per_s": 2.0, "lifetime_ps": 300, "percent_of_heat": 2.5}, {"branch": 1, "at": "q = (1/9, 1/5, 0)", "equivalent_wavevectors": 4, "frequency_cm-1": 14, "speed_km_per_s": 2.1, "lifetime_ps": 170, "percent_of_heat": 2.4}, {"branch": 2, "at": "q = (1/9, 0, −1/9)", "equivalent_wavevectors": 2, "frequency_cm-1": 12, "speed_km_per_s": 2.0, "lifetime_ps": 270, "percent_of_heat": 2.1}, {"branch": 1, "at": "q = (1/9, 0, −1/9)", "equivalent_wavevectors": 2, "frequency_cm-1": 11, "speed_km_per_s": 2.0, "lifetime_ps": 250, "percent_of_heat": 2.0}, {"branch": 1, "at": "q = (1/9, 1/5, 1/9)", "equivalent_wavevectors": 4, "frequency_cm-1": 19, "speed_km_per_s": 1.9, "lifetime_ps": 180, "percent_of_heat": 1.8}], "heat_capacity_weighted_anharmonic_linewidth_percent_of_frequency": 5.4, "cubic_forces_at_classical_thermal_displacements_percent_of_harmonic": 28, "four_phonon_percent_of_heat_carrying_phonons_scattering": 14, "tunnelling_percent_of_conductivity": null}, "ground_state": {"method": "r²SCAN+rVV10", "program": "dft", "energy_above_hull_meV_per_atom": 3, "magnetic_order": "none"}, "notes_on_the_results": {"notes": ["The direction of the lowest principal value lies along b.", "The conductivity would be 16% higher without four-phonon scattering, and unchanged in the relaxation-time approximation.", "Our own correction for the longest sound waves, which phono3py's mesh samples poorly, gives 11% of the conductivity.", "The grains' walls are taken to scatter every phonon. The conductivity in grains includes 0.25 W/(m K) of tunnelling, which was calculated again with the walls' scattering added to the modes' widths. The values by axis within one grain include tunnelling.", "Tunnelling isn't calculated again for the mean values without four-phonon scattering and with one isotope of each element, but is held at 0.25 W/(m K).", "By the fitted force constants, the lowest optical mode at Γ is 74 cm⁻¹, with 99% of its kinetic energy on Ba (75% on Ba2 and 24% on Ba1); and the lowest mode of the waves that double the cell, at the zone-boundary point q = (1, 0, 0) ≡ (0, 1, 0), is 48 cm⁻¹, with 76% of its kinetic energy on Ba (52% on Ba1 and 23% on Ba2) and 15% on Se. A mode can be low because its atoms are heavy, so these shares needn't show which atom is held most loosely.", "At 600 K its phonons are strongly damped. Heat then also shifts their frequencies, which is left out, and can change the value by a third or more.", "A separate calculation of its harmonic spectrum, by frozen waves, found no imaginary mode at its own wavevectors."]}, "run_times": {"this_property": ["Drawing of randomly displaced supercells: 1 s on 4 vCPUs (Intel Xeon).", "r²SCAN+rVV10 single point, 122 runs: from 7 s (36 atoms, 6 k-points) to 58 s (60 atoms, 9 k-points) on 16 vCPUs, summing to 31 min.", "r²SCAN DFPT permittivity and Born charges with their ground state (12 atoms, 36 k-points, further k-points of its own for the field's response): 35 s on 16 vCPUs (AMD EPYC).", "phono3py and FourPhonon, phonon Boltzmann transport with three-phonon scattering and randomly sampled four-phonon processes, after a fit of force constants to given forces (12 atoms, 810 three-phonon q-points): 8.0 min on 16 vCPUs (AMD EPYC).", "Together these used 10 vCPU-hours."]}}